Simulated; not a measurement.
{"material": "amorphous B₅₃Si₄₇ oxynitride with 45% N", "nominal_atomic_percent": {"B": 21.93, "N": 26.38, "O": 32.24, "Si": 19.45}, "how_its_cells_were_made": "The learned potential PET-MAD-S 1.6 cooled 6 melts of about 100 atoms (starting temperature 3700 to 4200 K) at 100 to 120 K/ps, with its pressure corrected to DFT's, to 45% of their starting temperature, and then to 300 K in a few ps. VASP, in r²SCAN+rVV10 without spin, then relaxed each glass's atoms and volume at 0 K. Springs kept the hot anions from pairing. So fast a quench leaves more disorder than a real glass has, and the composition may really crystallise or unmix.", "caution": "Some of these results are doubtful; see the notes after them.", "cell": "Number 4 of 6. One cell's values scatter about the glass's.", "atoms_in_the_cell": {"B": 22, "N": 28, "O": 33, "Si": 21}, "structure": {"method": "A learned potential's quench, last relaxed in r²SCAN+rVV10 by our DFT code.", "cubic_cell_side_angstrom": 10.624, "positions_angstrom": {"B": [[9.67, 5.66, 1.34], [5.08, 2.67, 6.08], [2.84, 9.11, 4.08], [3.4, 4.75, 3.56], [8.36, 7.93, 1.67], [2.22, 5.39, 5.68], [9.88, 6.31, 3.16], [0.4, 5.34, 7.32], [9.18, 7.82, 5.18], [2.82, 4.9, 9.71], [4.14, 7.02, 4.88], [6.76, 9.8, 8.82], [7.08, 1.73, 4.79], [6.44, 8.23, 5.1], [0.55, 10.27, 4.09], [2.39, 8.53, 0.21], [7.86, 5.17, 7.76], [0.15, 1.7, 2.9], [6.35, 5.8, 9.5], [7.08, 3.39, 8.94], [4.3, 9.84, 9.57], [0.24, 7.09, 5.62]], "N": [[3.31, 8.14, 5.06], [2.35, 4.01, 2.94], [0.6, 3.98, 7.61], [7.75, 7.67, 5.07], [5.52, 7.02, 5.06], [1.12, 6.09, 6.22], [10.4, 5.1, 2.51], [10.14, 8.24, 6.21], [6.1, 4.38, 9.53], [4.07, 10.39, 6.63], [0.0, 0.28, 2.89], [4.05, 2.61, 0.52], [8.24, 3.82, 8.22], [3.85, 0.54, 9.21], [0.15, 0.1, 5.4], [6.04, 1.58, 5.78], [9.99, 10.41, 0.13], [4.62, 4.49, 2.79], [9.06, 6.77, 2.05], [5.35, 6.79, 9.95], [10.51, 10.24, 8.36], [0.01, 2.54, 4.09], [7.61, 6.19, 8.82], [3.35, 8.7, 9.85], [6.78, 2.5, 3.61], [4.1, 2.54, 7.1], [10.06, 6.93, 4.42], [5.68, 9.51, 9.73]], "O": [[7.07, 5.11, 3.9], [9.6, 2.12, 6.71], [5.83, 0.46, 2.14], [3.78, 9.88, 3.46], [6.57, 2.9, 1.14], [7.98, 9.4, 9.21], [2.96, 4.96, 0.46], [4.12, 7.75, 7.54], [6.56, 2.15, 9.31], [9.84, 7.81, 9.77], [2.61, 4.2, 6.1], [5.23, 3.82, 5.29], [9.65, 5.39, 0.01], [1.93, 1.63, 7.55], [7.51, 5.33, 6.46], [1.51, 9.3, 3.99], [8.36, 1.09, 1.8], [3.23, 5.79, 4.57], [1.83, 9.14, 7.07], [5.06, 8.62, 1.56], [6.1, 9.53, 5.11], [6.64, 10.25, 7.55], [0.48, 2.5, 1.82], [10.01, 2.16, 9.32], [2.8, 6.1, 9.03], [7.38, 7.78, 0.72], [1.59, 1.28, 10.32], [8.29, 1.09, 4.83], [1.6, 8.23, 1.09], [10.0, 6.01, 7.97], [2.74, 3.76, 9.01], [8.66, 9.15, 2.19], [3.44, 0.09, 1.11]], "Si": [[0.63, 3.73, 2.93], [9.54, 9.37, 9.49], [5.73, 10.61, 6.28], [3.49, 3.89, 1.57], [0.19, 0.81, 9.64], [5.92, 3.95, 3.8], [9.23, 6.37, 9.37], [3.16, 1.22, 10.6], [6.92, 1.68, 2.14], [3.49, 1.05, 7.61], [3.93, 7.25, 9.08], [0.31, 9.67, 6.79], [5.63, 2.97, 10.44], [2.33, 3.27, 7.46], [7.01, 6.11, 5.15], [9.44, 10.49, 1.72], [9.8, 3.06, 7.99], [9.82, 1.54, 5.26], [3.33, 8.85, 6.62], [5.9, 8.17, 0.22], [4.57, 10.09, 2.08]]}}, "density": {"method": "The volume that VASP's r²SCAN+rVV10 gave after the learned potential's quench.", "known_error": "It was 4% from the measured density (root mean square) in 45 oxide glasses and dense films.", "g_per_cm3": 2.42}, "thermal_conductivity": {"method": "Calculated by the harmonic theory of Allen and Feldman, in r²SCAN+rVV10 without spin, by our plane-wave PAW DFT code. That relaxed the cell's atoms again at its volume, to 0.003 eV/Å, and found its force constants by perturbation theory, at 500 eV and Γ. They were interpolated to 4×4×4 wavevectors, with the long-ranged forces of the Born charges. A mode's diffusivity sums its couplings to the others by the heat flux, and we gave that sum's delta function a Gaussian's standard deviation of 1.9 meV, which is four spacings of the lower half of the modes. The modes have Bose–Einstein statistics, and the structure is frozen at every temperature. Anharmonicity, the long free paths of sound waves, any electrons' heat and a film's interfaces are left out.", "known_error": "It usually reads low, and it failed its check on films. For about 55 bulk oxide glasses at room temperature, it gave a median 0.8 of the measured value, and 0.65 to 1.1 for eight in ten. About a quarter of those were measured as diffusivities, which we multiplied by our own heat capacities. For 19 oxide and nitride films the median was 0.8 too, but that range was 0.5 to 1.6, and it predicted the changes between one laboratory's films no better than assuming none. In–Zn and In–Ga–Zn oxides read 0.45 to 0.75, and no oxide of Hf or Zr could be checked. Other temperatures are nearly unchecked, and the cold values can be much lower still, as Si₃N₄'s was at 100 K.", "at_300_k_w_per_m_k": 1.04, "along_x_y_and_z_at_300_k_w_per_m_k": [1.05, 1.05, 1.02], "by_temperature_w_per_m_k": {"100 K": 0.43, "150 K": 0.646, "200 K": 0.812, "250 K": 0.939, "300 K": 1.04, "400 K": 1.18, "500 K": 1.28, "600 K": 1.34}}, "dielectric_response": {"method": "Perturbation theory in r²SCAN+rVV10 by our DFT code, on a shifted 2×2×2 mesh, with the ions' part from the harmonic modes at Γ. One soft mode can dominate that part in a cell.", "known_error": "These weren't themselves checked against measurements. In 356 oxide cells both constants were a median 2% above those of a method in VASP, whose static constant erred by about 25% against measured oxides. That one was 1.6 to 1.8 times too high for five of nine films with much La or Zr, and only 0.4 to 0.6 of the four highest measured constants, those of Nb₂O₅, SrTa₂O₆, LaLuO₃ and a bismuth borate.", "electronic_dielectric_constant": 2.92, "static_dielectric_constant": 5.3, "mean_born_charges_e": {"B": 2.1, "N": -2.07, "O": -1.78, "Si": 3.35}}, "notes_on_the_results": {"caution": ["In this cell, as last relaxed in r²SCAN+rVV10 by our DFT code, boron has only two neighbours within 2 Å at 1 of 22 sites. The learned potential's fast quench often leaves such atoms, which a real glass needn't have. In r²SCAN+rVV10, cells with them typically have a harmonic mode at 1,800 to 2,100 cm⁻¹, which cells without them lack."]}, "run_times": ["r²SCAN+rVV10 relaxation, perturbation theory with a field and Allen–Feldman sums in our DFT code (104 atoms): 344 s on 16 vCPUs (AMD EPYC)."]}